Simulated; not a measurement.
{"formula": "Ge2SiS6", "space_group": "Ibam", "property": "electronic permittivity and Born charges", "method": {"name": "HSE06 perturbation theory, with the ions held, on the structure from r²SCAN", "program": "dft", "known_error": "In our tests of HSE06 on 19 crystals without moments, the electronic permittivity was typically 2% from the measured one, and at worst 35% too low."}, "notes": ["Those differ slightly, which adds to the error of any difference between the runs, and can by itself fail a check.", "The indices and the reflectance, at normal incidence, hold well below the gap and above the vibrations, and the polarisability is by Clausius and Mossotti's relation. A single permittivity is a mean over directions, and the single index and the reflectance follow from the mean electronic permittivity. The principal indices are listed lowest first, and the birefringence is their spread.", "Tensors have x along a and y in the plane of a and b, and a Born tensor is that of the atom at its site's listed position, with a row for each direction of the field. An element's sites are numbered in the structure's order.", "The remaining notes are on the crystal's structure and ground state.", "The gap in r²SCAN is typically 20 to 30% too narrow, by our tests."], "caution": "Some of these results are doubtful; see the notes after them.", "values": {"electronic_permittivity": 5.03, "refractive_index": 2.24, "principal_refractive_indices": [2.221, 2.229, 2.279], "birefringence": 0.058, "reflectance_below_the_gap": 0.147, "electronic_polarisability_Å3_per_formula_unit": 29.7, "electronic_permittivity_tensor": [[4.93, 0, 0], [0, 4.97, 0], [0, 0, 5.19]], "born_charges_e": [{"site": "Ge", "mean": 3.07, "tensor": [[2.95, 0.93, 0], [-1.12, 3.05, 0], [0, 0, 3.23]]}, {"site": "Si", "mean": 3.01, "tensor": [[2.45, 0, 0], [0, 2.86, 0], [0, 0, 3.73]]}, {"site": "S1", "mean": -1.48, "tensor": [[-2.15, -0.73, 0], [-0.94, -1.61, 0], [0, 0, -0.69]]}, {"site": "S2", "mean": -1.55, "tensor": [[-1.02, -0.35, 0.22], [-0.11, -1.43, 0.77], [0.28, 0.97, -2.2]]}]}, "structure": {"cell": {"a": 5.983, "b": 12.701, "c": 11.409}, "sites": [["Ge", "8j", 0.0899, 0.1688, 0], ["Si", "4a", 0, 0, 0.25], ["S", "8j", 0.2175, 0.3344, 0], ["S", "16k", 0.2416, 0.0902, 0.1565]], "relaxed_in": "r²SCAN", "starting_structure": "a calculated one from the Alexandria database"}, "ground_state": {"method": "r²SCAN", "program": "dft", "energy_above_hull_meV_per_atom": 52, "magnetic_order": "none"}, "notes_on_the_results": {"notes": ["The field's k-mesh was a little too coarse. So HSE06's response is corrected by two thirds of the change that r²SCAN shows from that mesh to a converged one, since HSE06's electronic permittivity changed by about that share in our tests. Uncorrected, the mean electronic permittivity is 4.89.", "The structure's stability wasn't tested in HSE06. In r²SCAN a vibration at Γ is imaginary, at 30i cm⁻¹.", "The remaining notes are on the crystal's structure and ground state.", "The crystal's relaxation began in space group C2/c with 18 atoms in the primitive cell, and ended within 0.03 Å of the higher symmetry of space group Ibam."]}, "run_times": {"this_property": ["HSE06 single point (18 atoms, 12 k-points): 21 s on 16 vCPUs (AMD EPYC).", "HSE06 DFPT permittivity and Born charges with their ground state (18 atoms, 12 k-points): 9.2 min on 32 vCPUs (AMD EPYC).", "r²SCAN DFPT permittivity and Born charges with their ground state (18 atoms, 12 k-points): 60 s on 16 vCPUs (AMD EPYC).", "r²SCAN DFPT permittivity and Born charges with their ground state (18 atoms, 45 k-points, further k-points of its own for the field's response): 48 s on 16 vCPUs (AMD EPYC).", "Together these used 5.5 vCPU-hours."]}}